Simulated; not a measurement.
{"step": "SiF3* → SiF2* + F*", "face": "NbSi₂(10-12)", "about": "Part of a network of reactions for the thermal atomic layer deposition of NbSi2 on itself. The slab was cut from the crystal at rev-vdW-DF2's lattice (a = 4.810, c = 6.607 Å), and is 7.6 Å thick, with its lowest 52% of atoms held and Si outermost. In rev-vdW-DF2 it had the lowest surface energy, by only 1 to 3%, of 24 endings of 6 low-index faces that aren't polar, each in its smallest cell, at chemical potentials midway between those of the film's equilibria with its two neighbouring solids. In rev-vdW-DF2's tests of this slab with Cl, CO and an adatom, a finer k-mesh than the energies' moved an energy of adsorption by up to 0.006 eV (0.5%), a wider cell (where the site was the same) by 0.01 eV (1.0%), and more held layers by 0.03 eV (2.5%), where the percentages are of those energies' mean size.", "method": "Plane-wave PAW DFT in our DFT code. rev-vdW-DF2 made the structures and vibrations, from starts that learned potentials proposed, and r²SCAN+rVV10, optB88-vdW and RPBE are single points on those structures. optB88-vdW is close kin to rev-vdW-DF2, so their agreement shows little, and RPBE has no dispersion, so it binds large fragments too weakly. A star marks what is adsorbed. Each fragment is alone in its cell on a clean face, where a film that grows is crowded and rough. Energies are electronic, with no zero-point energy unless they say so. The slab is Nb27Si60, with its lowest 45 atoms held, in a cell of 1.53 nm² by 25 Å, with a dipole correction. Its k-mesh is 2×2 shifted for structures and 3×3 shifted for energies, which are extrapolated from a Gaussian smearing of 0.2 eV. Each energy had a search for lower electronic states. rev-vdW-DF2's also tested for a magnet, and the other methods have spin only where it found one. Wavenumbers are with the slab held still, so by the reduced mass the stretch of a bond to one of its atoms is too low, by up to about half where that atom is much the lighter. Reactants and products are each at their lowest found, and apart, from runs that aren't among those timed here. Atoms count as bonded within 1.22 times the sum of their covalent radii plus 0.1 Å, and hollows of different stacking aren't told apart.", "search": "The learned potential PET-MAD began 18 scans and 40 guesses with the bonds half made, and refined the lowest, which it also tried at 24 other places. Another learned potential climbed from 32 copies of the lowest tops. DFT tried 4 of the lowest paths, and a lower one may exist. Moves between sites and conformers are taken to be faster than the step. One calculator jumped between all these structures, which is the likely cause of any warning on its trajectory's energy.", "known_errors": ["Against 15 barriers of small molecules on Ru, Rh, Ir and NiAl, derived from measurements (three are those of functionals that match molecular beams, one of them RPBE), the mean absolute error was 0.41 eV (46% of the mean size) in rev-vdW-DF2, 0.50 (55%) in r²SCAN+rVV10, 0.35 (39%) in optB88-vdW and 0.16 (18%) in RPBE. On average rev-vdW-DF2 put the 7 from the gas 0.56 eV (77%) too low, the 5 splittings on the surface 0.29 eV (31%) too low and the 3 recombinations 0.28 eV (22%) too high. In rev-vdW-DF2, 29 differences between them of over 0.2 eV (0.87 on average) were 58% off, and 86% had the right sign. So rev-vdW-DF2 missed our pass mark (0.2 eV and 25%, with differences under 50% off and 85% right in sign). RPBE met it. Trends between faces are barely tested. No measured case had a halogen, a precursor or a large ligand, or was on Mo or a silicide.", "A random 162 steps were searched again on PET-MAD alone, about three times as hard and from another seed. In rev-vdW-DF2 its top was over 0.1 eV lower (about 14% of a typical barrier) in 24, and that much higher in 11. Only 10 of the lower ones were converged saddles that lead to the products, and those were at most 0.5 eV lower.", "As a test of the program alone, VASP made r²SCAN+rVV10 single points on the same structures for 1099 steps of smaller fragments without spin. Its barriers differed from our DFT code's by a mean 0.004 eV (0.6% of their mean size), and by at most 0.03."], "outcome": "The top is a saddle that was converged on DFT's forces, with a negative curvature along its mode. DFT relaxations from its two sides gave the structures before and after it. Those could stop at 0.05 eV/Å, so either may be a shelf and no true minimum.", "top_above_the_reactants_eV": {"rev-vdW-DF2": 0.21, "r²SCAN+rVV10": 0.21, "optB88-vdW": 0.24, "RPBE": 0.24, "range": "0.03 eV, 13% of their mean size (0.03 eV without RPBE)"}, "reaction_energy_eV": {"rev-vdW-DF2": 0.26, "r²SCAN+rVV10": 0.26, "optB88-vdW": 0.29, "RPBE": 0.35, "range": "0.09 eV, 31% of their mean size (0.03 eV without RPBE)", "signs": "agree"}, "rates": {"about": "By transition-state theory, at kT/h over the highest in free energy of the top and the two sides, with no tunnelling, diffusion or count of equivalent paths. Where two fragments meet, a constant is per site, and is to be multiplied by both coverages. The adsorbate's atoms vibrate harmonically on a rigid slab, with imaginary modes and those under 50 cm⁻¹ raised to that, which understates the entropy of what is loosely bound.", "°C": [200, 300, 400], "forward": {"rev-vdW-DF2_zero_point_change_to_the_top_eV": -0.03, "rev-vdW-DF2_prefactor_over_the_top_at_300_°C_per_s": "1.9e+12", "log10_rate_constant_per_s": {"rev-vdW-DF2": [10.3, 10.7, 10.9], "r²SCAN+rVV10": [10.3, 10.6, 10.9], "optB88-vdW": [9.9, 10.4, 10.7], "RPBE": [9.4, 10.1, 10.6], "range": [0.9, 0.6, 0.3], "range_without_RPBE": [0.4, 0.3, 0.2]}}, "backward": {"rev-vdW-DF2_zero_point_change_to_the_top_eV": 0.0, "rev-vdW-DF2_prefactor_over_the_top_at_300_°C_per_s": "2.3e+12", "log10_rate_constant_per_s": {"rev-vdW-DF2": [13.0, 12.9, 12.8], "r²SCAN+rVV10": [12.9, 12.8, 12.7], "optB88-vdW": [12.9, 12.8, 12.8], "RPBE": [13.0, 13.1, 13.1], "range": [0.1, 0.3, 0.4], "range_without_RPBE": [0.1, 0.1, 0.1]}}}, "in_rev-vdW-DF2": {"apart": {"SiF3*": "Si to 1 Nb", "F*": "F to 1 Nb and 1 Si", "SiF2*": "Si to 1 Nb and 1 Si"}, "along_the_path": {"before": {"eV_against_the_top_on_the_structures_mesh": -0.03, "parting_Si2–F4_Å": 1.86, "bonded": "Si to 1 Nb and 1 Si; F to 1 Si"}, "top": {"eV_against_the_top_on_the_structures_mesh": 0.0, "parting_Si2–F4_Å": 2.23, "bonded": "Si to 1 Nb and 1 Si; F to 1 Si"}, "after": {"eV_against_the_top_on_the_structures_mesh": -0.02, "parting_Si2–F4_Å": 2.78, "bonded": "Si to 1 Nb and 2 Si; F to 1 Si"}}, "at_the_top": {"bonds_to_the_slab_Å": {"Si2–Nb(s)": [2.51], "Si2–Si(s)": [2.71], "F4–Si(s)": [1.72]}, "own_bonds_Å": {"F1–Si2": 1.6, "Si2–F3": 1.6, "Si2–F4": 2.23}, "bader_charge_e": -0.85, "bader_charges_e": {"F1": -0.85, "Si2": 1.72, "F3": -0.85, "F4": -0.87}, "work_function_eV": {"clean": 4.98, "with_it": 5.26}, "d_band_centre_of_the_bonded_atoms_when_clean_eV": 0.64, "largest_move_of_a_slab_atom_Å": 0.16, "wavenumbers_cm-1": "48i 34 83 98 146 182 188 263 362 510 824 869", "structure_Å": "F1 0.00 0.00 2.33; Si2 -1.34 -0.59 1.67; F3 -2.23 -0.93 2.96; F4 -0.36 -2.59 1.69; Nb(s) -2.09 -0.55 -0.73; Si(s) -0.54 -2.55 -0.01"}}, "notes": ["In rev-vdW-DF2, r²SCAN+rVV10, optB88-vdW, RPBE the top lies below the reactants or the products, so the barrier is only the rise to the higher of those."], "run_times": ["a search for a fragment's poses with the learned potential PET-MAD (91 atoms): 192 s on 16 vCPUs (AMD EPYC).", "a search for a step's saddles with the learned potential PET-MAD (91 atoms): 917 s on 16 vCPUs (AMD EPYC).", "rev-vdW-DF2 search for a saddle and its ends in our DFT code, with the learned potential PET-MAD choosing the steps, 2 runs (91 atoms): 197 to 758 s each on 16 vCPUs (AMD EPYC).", "rev-vdW-DF2 relaxation of a slab in our DFT code (87 atoms): 33 s on 16 vCPUs (AMD EPYC).", "rev-vdW-DF2 single point on a slab in our DFT code, with a search for lower electronic states, 3 runs (87 to 91 atoms): 16 to 180 s each on 16 vCPUs (AMD EPYC).", "r²SCAN+rVV10 single point on a slab in our DFT code, with a search for lower electronic states, 2 runs (87 to 91 atoms): 89 to 118 s each on 16 vCPUs (AMD EPYC).", "optB88-vdW single point on a slab in our DFT code, with a search for lower electronic states, 2 runs (87 to 91 atoms): 48 to 53 s each on 16 vCPUs (AMD EPYC).", "RPBE single point on a slab in our DFT code, with a search for lower electronic states, 2 runs (87 to 91 atoms): 24 to 44 s each on 16 vCPUs (AMD EPYC).", "searches for saddles and their ends with a learned potential, and not DFT (91 atoms): 20 s on one shared H100.", "rev-vdW-DF2 force constants of an adsorbate by finite differences in our DFT code (91 atoms): 289 s on 16 vCPUs (AMD EPYC)."]}